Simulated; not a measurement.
{"formula": "Na2SrNpCl8", "space_group": "P2/m", "property": "band gap", "method": {"name": "HSE06, without phonons or spin–orbit coupling", "program": "dft", "known_error": "We have no test on such magnets, and in our tests on four magnetic dioxides of actinides HSE06 missed the measured gap by 0.3 eV on average."}, "notes": ["Spin–orbit coupling, which is left out, splits a partly filled f shell, and may change this gap markedly.", "Coordinates of k are in the reciprocal axes of the conventional cell.", "The remaining notes are on the crystal's structure and ground state.", "A partly filled 5f shell has several states in r²SCAN, and a calculation can end in one that is up to 0.1 eV per atom above the lowest, with another gap and another ranking of the magnetic orders.", "The ground state's moments on neptunium are the spins alone, without the orbital moments that spin–orbit coupling brings. The real moments on neptunium, and their order, may be quite different, or they may vanish.", "r²SCAN puts the filled 5f levels of neptunium too high and the empty ones too low, so the real gap may be much wider than r²SCAN's, as it was by 1.5 to 2 eV in our tests of three dioxides.", "r²SCAN+rVV10 can choose the wrong magnetic order, or give one to a crystal that really has none."], "caution": "The crystal's structure or ground state is in some doubt; see the notes after the results.", "values": {"band_gap_eV": 2.97, "gap_type": "direct", "valence_top_at": "zone-boundary point k = (0, 0.5, 0)", "conduction_bottom_at": "zone-boundary point k = (0, 0.5, 0)", "least_direct_gap_eV": 2.97, "band_gap_with_spin_orbit_eV": null}, "structure": {"cell": {"a": 6.24, "b": 8.529, "c": 6.443, "beta": 91.35}, "sites": [["Na", "2i", 0, 0.2394, 0], ["Sr", "1g", 0.5, 0, 0.5], ["Np", "1h", 0.5, 0.5, 0.5], ["Cl", "2m", 0.2319, 0, 0.1535], ["Cl", "2n", 0.2483, 0.5, 0.1726], ["Cl", "4o", 0.2649, 0.2762, 0.6558]], "relaxed_in": "r²SCAN+rVV10", "starting_structure": "a calculated one from the Alexandria database"}, "ground_state": {"method": "r²SCAN+rVV10", "program": "dft", "energy_above_hull_meV_per_atom": 57, "band_gap_eV": 1.77, "band_gap_with_spin_orbit_eV": 1.58, "magnetic_order": "ferromagnetic", "kind_of_order_is_decided_in_this_method": false}, "notes_on_the_results": {"notes": ["Both edges belong to the majority spin.", "The valence bands are as high at Γ, to within 0.01 eV.", "The conduction bands are as low at the zone-boundary point k = (0.5, 0.5, −0.5), to within 0.01 eV.", "HSE06 with spin–orbit coupling isn't set up here for magnets. The change that the coupling makes in r²SCAN+rVV10 would leave a gap of 2.78 eV, but what it does to this partly filled shell there needn't hold in HSE06.", "The remaining notes are on the crystal's structure and ground state.", "The magnetic order is undecided, since the lowest states are too close to rank with confidence."]}, "run_times": {"this_property": ["HSE06 single point with band energies, 2 runs (12 atoms, 24 k-points, bands at 7 k-points, spin-polarised): 4.7 to 7.0 min each on 16 vCPUs (Intel Xeon).", "PBEsol+U single point, 2 runs (12 atoms, 8 k-points, spin-polarised): 16 to 96 s each on 4 vCPUs (Intel Xeon).", "PBEsol+U search for the lowest filling of the orbitals (12 atoms, 8 k-points, spin-polarised, light settings): 3.2 min on 4 vCPUs (Intel Xeon).", "Together these used 3.4 vCPU-hours."]}}